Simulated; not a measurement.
{"film": "amorphous In–Ga–Zn oxide (In:Ga:Zn = 4:2:3)", "defect": "an oxygen vacancy", "method": "Plane-wave PAW DFT in VASP 6.6.1, with the potentials In_d, Ga_d_GW, Zn, O and H, at 450 eV, in a periodic amorphous cell of about 72 metal atoms, made self-consistent at the one k-point (¼, ¼, ¼). Each run begins with a rough one in PBEsol, which in a charged cell gives a BRMIX warning, as it starts from neutral atoms. Every run is a single point at a structure that r²SCAN relaxed in our DFT code, in a cell that a learned potential had quenched. A defect's structure is a minimum from a search about one site. It needn't be the lowest there, nor its charge the stable one. The cell has one defect for about 100 O, and a uniform background cancels any charge. Its O are matched to the perfect film's by the least movement, which also names any vacant site, and a distance from the defect is from the nearest of that site and its H. r²SCAN and LAK are meta-GGAs, and HSE06 is a screened hybrid. A quadrupole coupling, as NMR sees it, is C_Q = eQV_zz/h, where V_zz is the largest principal value in size of the electric field gradient at the nucleus, with the atoms at rest and no spin. η is that tensor's asymmetry, from 0 to 1, and near 1 the sign of C_Q means little. Q is 2.85783 for ²H, −25.58 for ¹⁷O, 772 for ¹¹⁵In, 107 for ⁷¹Ga and 122 for ⁶⁷Zn, in mb (Pyykkö, Mol. Phys. 116, 1328, 2018), the last good to 8%. The cores are frozen, so their polarisation is left out. The atoms described are any H, any hydroxyl's O, the nearest metal to any H on metal and, where electrons are trapped, the nearby metal or pair of metals whose spheres gain most s electrons in r²SCAN. Beside an H, those must also match the metals that hold the electrons in our DFT code. If that leaves no O or no metal, the most changed one is added, which is that within 4 Å whose 1s level the defect moves most, up or down. In, Ga and Zn count as bonded to O within 2.65, 2.35 and 2.5 Å, and to H within 2.45, 2.2 and 2.25, and H to O within 1.3.", "film's_making": "The film is modelled by 6 cubic, periodic and stoichiometric cells of 168 atoms, with no surface and no hydrogen of their own. A learned potential cooled each from a melt, at 10 K/ps from 1,900 to 700 K, at no pressure. 2 more of this film's cells were dropped for beginning to crystallise. r²SCAN relaxed the cells to zero pressure, though a cube keeps a shear stress of about 1 GPa, and aged them: it put a vacancy (neutral, and +2) or a proton at each O, or a hydride beside each metal atom, relaxed, undid that and relaxed again, and kept any form that was over 0.04 eV lower with no O–O or metal–metal bond. A wider search can still find lower ones. A sputtered or ALD film isn't made so, and its structure may differ.", "known_errors": "Against PySCF's r²SCAN with all electrons in 11 small molecules, the gradients at In, Ga and Zn were on average 10 to 12% too small with the usual potentials, and 2 to 4% with semicore ones, which free the next s and p shells. With either they were about 4% too small at O, and 3% too large at H. In four cells of amorphous InGaZnO₄, semicore potentials raised In's by 10%, Ga's by 9% and Zn's by 4%. No value here is corrected for that. In five defects' cells with the usual potentials, a cutoff of 600 eV or four k-points moved an element's in r²SCAN by under 1% on average. No larger cell was tried, and no second code has repeated a film.", "lab_check": "Against seven measured couplings of Zn, Ga and O in crystalline oxides and hydroxides, r²SCAN's median miss was 20%, which misses our bar of 15%, LAK's 20% and HSE06's 18%. r²SCAN's were 20 to 26% too small at three Ga, 43% at the one Zn, and up to 17% too large at three O. With semicore potentials, which we tried afterwards, its median miss was 18%. We found none at In or H, or in a film.", "series": "Quadrupole couplings: oxygen vacancies in amorphous In–Ga–Zn oxide (In:Ga:Zn = 4:2:3)", "cell": {"name": "cell 3, site 149", "atoms_with_no_defect": "In32 Ga16 Zn24 O96", "side_Å": 13.0, "film's_density_g/cm³": 6.04}, "charge": "+2", "metals_about_the_vacant_site_in_the_perfect_film": "In2Zn", "atoms_within_4_Å_of_the_defect_or_described_below,_by_their_numbers_in_this_cell,_xyz_in_Å": "the vacant site: 0.00 0.00 0.00; O 165: 0.73 0.39 1.76; Zn 55: -1.32 0.64 1.40; O 134: -1.91 -1.23 0.15; In 17: 2.35 0.47 0.49; In 4: -0.86 -1.99 -1.38; O 124: 1.90 1.27 -1.43; O 119: 0.41 -0.90 -2.67; In 9: 0.28 1.47 -2.70; Zn 69: 0.46 -1.17 2.83; O 97: 2.80 -1.46 -0.34; O 121: -1.60 -0.72 2.82; Zn 62: 2.31 -1.21 -2.20; O 158: -0.99 2.53 2.11; O 126: 0.55 -2.86 1.84; O 148: -3.15 1.24 0.88; O 130: -1.77 1.49 -2.67; O 151: 2.21 2.60 0.97; In 30: -2.03 -2.65 1.79; O 163: 0.13 -3.72 -1.02", "about_this_form": ["The perfect film here is a lower form of the cell, to which the search for this defect led."], "nuclei": [{"nucleus": "¹⁷O of atom 134", "is": "the most changed O within 4 Å", "neighbours_(and_how_many_O_each_metal_has)": "In at 2.01 Å (4 O), In at 2.17 Å (6 O), In at 2.30 Å (6 O), Zn at 2.32 Å (5 O)", "from_the_defect_Å": 2.28, "in_the_perfect_film": "In at 2.04 Å (5 O), In at 2.08 Å (5 O), In at 2.15 Å (6 O)", "moved_from_there_Å": 0.8, "in_the_perfect_film_in_r²SCAN": {"C_Q_MHz": 4.95, "η": 0.31}, "C_Q_MHz": {"r²SCAN": -3.2, "LAK": -2.89, "HSE06": -3.46}, "η": {"r²SCAN": 0.68, "LAK": 0.67, "HSE06": 0.68}}, {"nucleus": "¹¹⁵In of atom 4", "is": "the most changed metal within 4 Å", "neighbours": "O at 2.01, 2.03, 2.11 and 2.11 Å; nearest metal Zn at 3.20 Å", "from_the_defect_Å": 2.57, "in_the_perfect_film": "O at 2.04, 2.10, 2.13, 2.14 and 2.35 Å; nearest metal Zn at 3.22 Å", "moved_from_there_Å": 0.44, "in_the_perfect_film_in_r²SCAN": {"C_Q_MHz": 257, "η": 0.58}, "C_Q_MHz": {"r²SCAN": 326, "LAK": 320, "HSE06": 345}, "η": {"r²SCAN": 0.41, "LAK": 0.42, "HSE06": 0.42}}], "other_atoms_within_4_Å": {"columns": "the atom (and its neighbours), its distance from the defect in Å, C_Q in MHz in the perfect film in r²SCAN, the same here in r²SCAN, LAK and HSE06, and η here in r²SCAN", "rows": ["O 165 (In2Zn2, was In3Zn) 1.95 -2.06 2.09 2.02 2.20 0.85", "Zn 55 (5 O, was 4 O) 2.02 -18.8 23.5 24.2 23.7 0.36", "In 17 (5 O, was 6 O) 2.44 -122 -120 -117 -127 0.72", "O 124 (In3, was In3Zn) 2.70 3.45 3.76 3.35 4.06 0.78", "O 119 (In3Zn) 2.84 -1.53 1.75 -1.77 1.90 0.98", "In 9 (5 O) 3.09 -256 -214 -212 -227 0.86", "Zn 69 (4 O) 3.09 17.1 31.3 31.9 31.7 0.60", "O 97 (InGaZn, was In2GaZn) 3.17 -0.71 1.38 1.25 1.49 0.13", "O 121 (InGaZn2) 3.32 -3.84 -4.05 -3.93 -4.17 0.84", "Zn 62 (4 O, was 5 O) 3.41 22.4 19.0 19.4 19.5 0.80", "O 158 (In2GaZn) 3.44 -2.77 -2.63 -2.56 -2.71 0.24", "O 126 (In3Zn, was In2Zn) 3.45 2.86 -2.73 -2.51 -2.91 0.56", "O 148 (In2Zn2) 3.50 2.47 2.25 2.13 2.35 0.72", "O 130 (In2Zn) 3.53 4.44 4.38 4.11 4.59 0.47", "O 151 (In3Ga) 3.55 1.72 -1.52 -1.54 1.56 0.99", "In 30 (6 O, was 5 O) 3.78 -272 -186 -185 -195 0.56", "O 163 (In4) 3.86 -1.71 -2.72 -2.49 -2.92 0.30"]}, "run_times": ["r²SCAN ground state, with core levels and field gradients, in VASP, 2 runs (167 to 168 atoms): 406 to 880 s each on 16 vCPUs (AMD EPYC, Intel Xeon).", "LAK ground state, with core levels and field gradients, in VASP (167 atoms): 771 s on 16 vCPUs (AMD EPYC).", "HSE06 ground state, with core levels and field gradients, in VASP (167 atoms): 4,411 s on 16 vCPUs (AMD EPYC)."]}